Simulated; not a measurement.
{"formula": "LaSc2NiRh2Sn3", "space_group": "Amm2", "property": "Mössbauer parameters", "of": {"nucleus": "119Sn"}, "method": {"name": "r²SCAN", "program": "dft", "known_error": "In our tests its isomer shifts missed 27 measured ones by 0.12 mm/s on average, and its splittings were typically a quarter off, and too large for tin(II)."}, "notes": ["The parameters are for atoms at rest. Velocities are for the γ ray of 23.87 keV. The splitting has the sign of eQVzz, for the excited level's tabulated quadrupole moment Q of −132 mb (Stone, IAEA, INDC(NDS)-0833, 2021). A site's number counts its element's sites in the structure's order.", "The isomer shift is against CaSnO₃ or SnO₂, from the density at the nucleus by a straight line that is fitted to the measured shifts of 27 sites. How well it ranks similar crystals hasn't been tested.", "Spin–orbit coupling is left out, which can move the gradients at and beside Sn. In our tests it moved some heavy elements' by next to nothing, and Bi's in Bi₂Se₃ by over half."], "structure": {"cell": {"a": 3.671, "b": 12.952, "c": 7.508}, "sites": [["La", "2a", 0, 0, 0], ["Sc", "4d", 0, 0.2024, 0.3871], ["Ni", "2a", 0, 0, 0.5872], ["Rh", "4e", 0.5, 0.171, 0.0849], ["Sn", "2b", 0.5, 0, 0.3444], ["Sn", "4e", 0.5, 0.1342, 0.7089]], "relaxed_in": "r²SCAN", "starting_structure": "a calculated one from the Open Quantum Materials Database"}, "values": {"sites": {"Sn1": {"isomer_shift_mm_per_s": 1.82, "quadrupole_splitting_mm_per_s": 0.27, "Vzz_1e21_V_per_m2": -3.16, "asymmetry": 0.54, "Vzz_axis": "along b"}, "Sn2": {"isomer_shift_mm_per_s": 1.74, "quadrupole_splitting_mm_per_s": 1.1, "Vzz_1e21_V_per_m2": -13.1, "asymmetry": 0.27, "Vzz_axis": "at 29° to its shortest bond (to Rh)"}}, "mean_isomer_shift_mm_per_s": 1.76}, "ground_state": {"method": "r²SCAN", "program": "dft", "energy_above_hull_meV_per_atom": 94, "magnetic_order": "none"}, "notes_on_the_results": {"notes": ["By Löwdin's projections, Sn1's valence shell holds 1.40 s and 2.98 p electrons, of which the p orbital along the axis of Vzz holds 1.08 electrons, and the two across it 0.95 each on average; Sn2's valence shell holds 1.39 s and 2.99 p electrons, of which the p orbital along the axis of Vzz holds 1.07 electrons, and the two across it 0.96 each on average. These counts move charge from anions to cations, so they compare only between sites with like neighbours, and to about 0.03 electron. In our tests an imbalance of under 0.2 electron followed the gradient poorly. In a few test crystals an s electron was worth about +3.6 mm/s of shift, and a p electron −0.4."]}, "run_times": {"this_property": ["r²SCAN single point with electric field gradients, 2 runs (9 atoms): 27 s (1,080 k-points) and 49 s (2,304 k-points) on 16 vCPUs (AMD EPYC).", "r²SCAN single point (9 atoms, 528 k-points): 91 s on 4 vCPUs (AMD EPYC).", "Together these used 26 vCPU-minutes."]}}